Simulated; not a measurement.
{"material": "amorphous SiO₂/largely crystalline HfO₂ with an oxide layer of 75% Rb and 25% Ti", "family": "dipole layers between amorphous silica and largely crystalline hafnia", "design": {"dopant": "Ti", "codopant": "Rb", "share": 75}, "added_cations_1e14_per_cm2": {"Rb": 5.44, "Ti": 1.81}, "method": "Learned potentials made this structure. NEP89 quenched the two films, and PET-MAD relaxed them, and then, with every mass set to 25 u, melted the middle of the stack at 5000 K, held it at 3200 K for 4.5 ps, cooled it to 1400 K in 9 ps and then to 100 K, and relaxed it. r²SCAN at 500 eV (PAW, Γ point, dipole correction) then relaxed it for up to 12 steps, towards 0.12 eV/Å. Atoms tagged 0 stayed where the potentials put them, and those tagged 2 moved as one body. The undoped stacks' and crystalline oxides' values were calculated beforehand in the DFT code, with the same PAW files. A threshold shift is the vacuum step of a blank, which is the same stack with a layer of HfO₂, less this stack's.", "check_against_measurements": "This method missed its check: for six elements, differences between mean shifts were 0.32 V off, where 0.25 was allowed and predicting no change gives 0.44. That supports a large change's direction, and not its size. The other quantities are unchecked. No measured shift was compared for Rb. Measured with Ti alone, in other stacks: about +0.25 V for 1 nm of its oxide (Maeng et al., Applied Physics Letters 96, 082905, 2010).", "limits": "There is no silicon channel, gate metal or fixed charge, and the layer was put at the interface by hand. The potentials have no explicit long-range electrostatics. PET-MAD's energies favour large dipoles more than r²SCAN's do, so it probably exaggerates differences between layers. The slab's free faces can set its gap. The melt's height is fixed by an assumed volume for each oxide, which the added thickness mostly repeats.", "note": "This is one small glass. Its step scatters from glass to glass by 0.6 to 1.2 V, depending on the layer, so only the mean of many is a prediction. A state's shares are as the DFT code divides it among the atoms, and another division would give other shares.", "zero_of_the_shifts": "The blank only adds HfO₂ to HfO₂, which should shift nothing, yet its vacuum step lies 0.26 ± 0.05 V from that of the stack with no layer, for an unknown cause. So the zero of these shifts is unsure by about that much, and those from the blank were mostly more negative than the measured ones.", "threshold_shift_of_all_cells_V": {"mean": -1.564, "standard_error": 0.106, "cells": 126, "mean_from_the_stack_with_no_layer": -1.302}, "r2SCAN": {"vacuum_step_hafnia_less_silica_eV": -0.868, "slab_gap_eV": 3.864, "highest_filled_state_shares": {"Si": 0.04, "O": 0.94, "Hf": 0.0, "Rb": 0.02, "Ti": 0.0}, "lowest_empty_state_shares": {"Si": 0.0, "O": 0.29, "Hf": 0.14, "Rb": 0.03, "Ti": 0.53}, "threshold_shift_V": -0.525, "largest_force_left_eV_per_angstrom": 0.088, "dopants": {"Rb": {"effective_coordination_number": 6.08, "oxygen_bond_angstrom": 2.942, "share_of_its_oxygens_on_Si": 0.59, "share_of_its_oxygens_on_Hf": 0.41}, "Ti": {"effective_coordination_number": 4.22, "oxygen_bond_angstrom": 1.845, "share_of_its_oxygens_on_Si": 0.11, "share_of_its_oxygens_on_Hf": 0.89}}, "Si_O_Si_bridges": 48, "oxygens_on_one_Si": 2, "O_O_bonds": 0}, "structure_from_the_learned_potentials": {"cell_angstrom": [10.5, 10.5, 29.0], "elements": "Si O O O O O O O O O Si Si O Si O O O O O Si O O Si Si Si O O Si O O O O O Si Si Si Si O O O Si O Si O O Si O Si O O O O O O O Si Si O O Si O Si Si O O Si O O O O O Si Hf Hf O Hf Hf O O O Hf O Hf O O O O O O O O O O O Hf Hf O O O O O O O O O O O Hf O O O Hf O Hf Hf O Hf O O Hf O Hf Hf O O Hf O O Hf O O Hf Hf O Hf O O O Hf O Hf O O Hf O Rb Ti O Rb Rb Rb Rb O O O Ti Rb O O", "tags": "010010000000111110100001100110100011110101010110101010110010011000011110111212122212222222211122112221121221121212111212122211122111212111121221111111111111111", "positions_angstrom": [[1.001, 0.464, 6.11], [0.759, 7.748, 11.849], [0.733, 9.462, 5.484], [10.414, 1.648, 5.769], [1.236, 10.262, 13.052], [9.079, 9.995, 8.448], [3.467, 5.588, 7.323], [7.79, 6.24, 5.122], [2.524, 7.428, 5.497], [0.857, 7.606, 7.435], [3.625, 1.691, 6.574], [9.263, 5.832, 5.705], [8.773, 1.479, 11.994], [6.031, 9.505, 11.088], [4.66, 1.971, 9.896], [7.572, 3.647, 12.191], [6.823, 5.896, 11.603], [1.061, 4.887, 7.672], [3.194, 0.851, 11.726], [0.24, 6.236, 8.065], [2.949, 3.075, 7.061], [9.174, 3.035, 7.802], [0.988, 7.881, 5.833], [8.248, 4.815, 11.222], [2.954, 4.786, 11.07], [4.939, 6.402, 5.174], [7.831, 2.153, 5.744], [9.898, 2.285, 11.127], [0.214, 6.438, 9.632], [4.55, 7.909, 7.255], [0.851, 1.99, 11.797], [6.599, 3.22, 7.802], [0.977, 0.293, 7.716], [2.572, 4.368, 7.935], [7.206, 2.045, 11.64], [10.494, 0.243, 9.026], [0.296, 6.367, 11.285], [7.357, 8.972, 10.254], [10.41, 6.859, 5.113], [5.482, 8.167, 11.874], [3.802, 6.824, 6.29], [7.45, 2.315, 9.995], [9.294, 2.764, 6.178], [7.89, 4.805, 9.567], [5.089, 1.95, 5.906], [5.56, 6.679, 11.086], [2.899, 4.36, 9.502], [7.906, 3.385, 8.779], [9.683, 3.832, 10.906], [3.947, 0.714, 7.808], [3.405, 3.458, 11.849], [9.305, 6.053, 7.329], [10.029, 1.628, 9.632], [6.349, 5.993, 7.284], [1.533, 5.289, 11.598], [4.228, 2.113, 11.466], [7.565, 9.588, 8.778], [6.233, 4.165, 5.348], [1.012, 10.265, 10.297], [6.339, 5.727, 5.678], [6.504, 0.295, 8.552], [4.994, 0.642, 9.037], [1.579, 0.556, 11.686], [2.498, 0.951, 5.662], [7.126, 8.416, 7.759], [6.422, 2.822, 6.215], [9.533, 4.225, 5.453], [9.289, 5.997, 11.825], [5.5, 7.054, 9.509], [4.09, 5.96, 11.367], [4.788, 9.858, 10.047], [5.906, 7.376, 7.99], [2.31, 2.066, 20.0], [8.784, 0.195, 19.537], [3.381, 4.172, 20.26], [8.85, 7.023, 23.459], [5.497, 8.513, 19.674], [1.846, 8.278, 21.874], [7.124, 9.68, 20.269], [1.849, 0.303, 22.069], [3.598, 9.69, 22.358], [5.348, 8.278, 21.876], [8.938, 9.477, 16.339], [0.102, 5.874, 23.882], [3.598, 3.067, 23.829], [8.849, 5.551, 22.073], [0.099, 8.313, 23.831], [5.347, 3.027, 21.873], [7.094, 3.066, 23.828], [7.098, 8.316, 23.834], [3.6, 0.627, 23.883], [2.999, 6.974, 19.476], [4.138, 1.557, 19.624], [9.278, 0.452, 14.886], [3.599, 4.438, 22.358], [0.099, 9.688, 22.361], [7.034, 6.147, 16.646], [5.82, 9.316, 17.846], [0.099, 3.065, 23.827], [7.098, 0.626, 23.887], [1.849, 3.028, 21.873], [9.24, 0.522, 17.613], [6.948, 7.067, 19.939], [3.599, 5.876, 23.885], [3.664, 9.397, 20.24], [8.848, 8.278, 21.876], [5.35, 0.302, 22.069], [0.398, 1.805, 17.696], [1.669, 0.49, 18.876], [5.348, 5.552, 22.07], [2.122, 5.676, 17.418], [7.098, 9.689, 22.363], [7.482, 1.82, 19.528], [1.85, 7.023, 23.456], [8.995, 3.517, 19.587], [4.201, 7.454, 15.853], [5.708, 2.732, 19.75], [8.848, 0.302, 22.073], [8.782, 8.575, 18.217], [5.349, 1.774, 23.456], [0.194, 8.971, 15.557], [8.848, 1.774, 23.458], [5.348, 7.024, 23.459], [7.097, 5.877, 23.883], [8.725, 5.595, 18.843], [6.662, 5.551, 18.531], [5.675, 3.837, 18.142], [0.099, 0.626, 23.883], [1.85, 1.775, 23.456], [0.505, 6.993, 19.602], [10.362, 9.464, 20.245], [1.802, 8.755, 19.584], [7.097, 4.439, 22.358], [0.18, 4.402, 20.299], [0.1, 4.439, 22.357], [1.75, 3.163, 18.472], [7.081, 4.276, 20.268], [7.402, 8.75, 15.368], [9.037, 7.406, 19.798], [1.851, 5.553, 22.066], [6.019, 7.856, 16.484], [3.595, 8.317, 23.828], [8.848, 3.028, 21.874], [1.848, 5.272, 19.4], [5.602, 2.326, 12.28], [3.815, 0.526, 16.986], [0.482, 0.115, 14.737], [10.128, 1.753, 19.784], [9.926, 5.671, 16.292], [2.666, 8.169, 9.59], [5.953, 4.472, 14.188], [2.738, 7.86, 13.549], [2.269, 8.59, 17.631], [9.559, 3.285, 17.689], [5.109, 6.922, 18.246], [3.237, 7.083, 17.496], [8.871, 8.87, 12.653], [6.612, 0.29, 11.803], [1.244, 1.26, 15.927]]}, "structure_after_r2SCAN": {"cell_angstrom": [10.5, 10.5, 29.0], "elements": "Si O O O O O O O O O Si Si O Si O O O O O Si O O Si Si Si O O Si O O O O O Si Si Si Si O O O Si O Si O O Si O Si O O O O O O O Si Si O O Si O Si Si O O Si O O O O O Si Hf Hf O Hf Hf O O O Hf O Hf O O O O O O O O O O O Hf Hf O O O O O O O O O O O Hf O O O Hf O Hf Hf O Hf O O Hf O Hf Hf O O Hf O O Hf O O Hf Hf O Hf O O O Hf O Hf O O Hf O Rb Ti O Rb Rb Rb Rb O O O Ti Rb O O", "tags": "010010000000111110100001100110100011110101010110101010110010011000011110111212122212222222211122112221121221121212111212122211122111212111121221111111111111111", "positions_angstrom": [[1.001, 0.464, 6.11], [0.806, 7.72, 11.877], [0.733, 9.462, 5.484], [10.414, 1.648, 5.769], [1.48, 10.114, 12.98], [9.079, 9.995, 8.448], [3.467, 5.588, 7.323], [7.79, 6.24, 5.122], [2.524, 7.428, 5.497], [0.857, 7.606, 7.435], [3.625, 1.691, 6.574], [9.263, 5.832, 5.705], [8.76, 1.453, 12.001], [6.038, 9.501, 11.09], [4.698, 1.998, 9.858], [7.59, 3.638, 12.204], [6.837, 5.872, 11.587], [1.061, 4.887, 7.672], [3.229, 0.873, 11.634], [0.24, 6.236, 8.065], [2.949, 3.075, 7.061], [9.174, 3.035, 7.802], [0.988, 7.881, 5.833], [8.278, 4.801, 11.238], [2.969, 4.783, 11.061], [4.939, 6.402, 5.174], [7.831, 2.153, 5.744], [9.917, 2.24, 11.159], [0.235, 6.441, 9.634], [4.55, 7.909, 7.255], [0.841, 1.88, 11.861], [6.599, 3.22, 7.802], [0.977, 0.293, 7.716], [2.572, 4.368, 7.935], [7.214, 2.049, 11.631], [10.501, 0.226, 9.026], [0.317, 6.361, 11.288], [7.368, 8.98, 10.258], [10.41, 6.859, 5.113], [5.497, 8.154, 11.866], [3.802, 6.824, 6.29], [7.462, 2.308, 9.988], [9.294, 2.764, 6.178], [7.948, 4.791, 9.578], [5.089, 1.95, 5.906], [5.581, 6.669, 11.082], [2.905, 4.351, 9.498], [7.906, 3.385, 8.779], [9.718, 3.793, 10.966], [3.947, 0.714, 7.808], [3.414, 3.455, 11.837], [9.305, 6.053, 7.329], [10.055, 1.611, 9.651], [6.349, 5.993, 7.284], [1.547, 5.269, 11.6], [4.253, 2.133, 11.422], [7.565, 9.588, 8.778], [6.233, 4.165, 5.348], [1.031, 10.229, 10.274], [6.339, 5.727, 5.678], [6.504, 0.295, 8.552], [4.998, 0.641, 9.032], [1.64, 0.498, 11.65], [2.498, 0.951, 5.662], [7.126, 8.416, 7.759], [6.422, 2.822, 6.215], [9.533, 4.225, 5.453], [9.311, 5.987, 11.815], [5.507, 7.05, 9.507], [4.105, 5.953, 11.355], [4.798, 9.857, 10.044], [5.906, 7.376, 7.99], [2.886, 1.762, 19.961], [9.36, -0.072, 19.552], [3.95, 3.87, 20.22], [9.427, 6.715, 23.422], [6.075, 8.22, 19.627], [2.424, 7.969, 21.838], [7.7, 9.383, 20.232], [2.427, -0.006, 22.032], [4.176, 9.381, 22.321], [5.926, 7.969, 21.84], [9.428, 9.183, 16.343], [0.68, 5.565, 23.846], [4.176, 2.758, 23.793], [9.427, 5.242, 22.036], [0.676, 8.005, 23.794], [5.925, 2.718, 21.836], [7.672, 2.757, 23.792], [7.676, 8.007, 23.797], [4.178, 0.318, 23.846], [3.559, 6.659, 19.416], [4.717, 1.266, 19.572], [9.701, 0.227, 14.941], [4.177, 4.13, 22.321], [0.676, 9.38, 22.324], [7.584, 5.864, 16.6], [6.364, 9.029, 17.796], [0.677, 2.756, 23.791], [7.676, 0.318, 23.851], [2.427, 2.72, 21.836], [9.809, 0.204, 17.628], [7.515, 6.777, 19.901], [4.177, 5.567, 23.849], [4.236, 9.086, 20.194], [9.426, 7.969, 21.84], [5.928, -0.007, 22.032], [0.948, 1.503, 17.673], [2.247, 0.188, 18.837], [5.925, 5.244, 22.033], [2.661, 5.362, 17.367], [7.676, 9.38, 22.326], [8.059, 1.548, 19.501], [2.428, 6.714, 23.42], [9.558, 3.232, 19.55], [4.734, 7.094, 15.777], [6.275, 2.45, 19.708], [9.426, -0.007, 22.037], [9.332, 8.232, 18.168], [5.927, 1.465, 23.42], [0.67, 8.733, 15.513], [9.426, 1.465, 23.421], [5.926, 6.715, 23.422], [7.675, 5.568, 23.846], [9.289, 5.295, 18.803], [7.226, 5.271, 18.49], [6.231, 3.562, 18.107], [0.677, 0.317, 23.847], [2.428, 1.466, 23.42], [1.073, 6.696, 19.566], [10.935, 9.168, 20.206], [2.372, 8.455, 19.536], [7.675, 4.13, 22.321], [0.75, 4.1, 20.263], [0.678, 4.13, 22.321], [2.316, 2.853, 18.436], [7.64, 3.995, 20.232], [7.896, 8.492, 15.335], [9.609, 7.104, 19.763], [2.429, 5.244, 22.03], [6.537, 7.552, 16.438], [4.172, 8.008, 23.792], [9.426, 2.719, 21.838], [2.408, 4.964, 19.36], [5.617, 2.33, 12.248], [4.366, 0.268, 16.917], [0.899, -0.102, 14.726], [10.712, 1.471, 19.759], [10.401, 5.315, 16.196], [2.686, 8.137, 9.619], [6.066, 4.396, 14.322], [2.843, 7.605, 13.639], [2.827, 8.283, 17.579], [10.114, 2.976, 17.66], [5.662, 6.632, 18.202], [3.777, 6.766, 17.453], [8.951, 8.939, 12.651], [6.602, 0.28, 11.827], [1.761, 1.006, 15.877]]}, "run_times": ["melt and quench of 2 cells with the learned potential PET-MAD, 64 runs (159 atoms): 2,963 to 5,869 s each on 4 vCPUs (AMD EPYC, Intel Xeon).", "r²SCAN relaxation, 126 runs (159 atoms): 98 to 1,283 s each on 16 vCPUs (AMD EPYC, Intel Xeon).", "HSE06 single point, 4 runs (159 atoms): 597 to 708 s each on 16 vCPUs (AMD EPYC)."]}